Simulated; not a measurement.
{"formula": "SrSe", "space_group": "Fm-3m", "property": "point defect", "of": {"defect": "Na on Sr's site"}, "method": {"name": "HSE06 supercell at one k-point, with the atoms held where r²SCAN+rVV10 left them after a search in PBEsol, and corrected for its size", "program": "VASP 6.6.1, with our DFT code for the band gap and the permittivities, and pydefect 0.10.1 for the correction", "known_error": "Only two deep acceptors' levels were checked, which were 0.06 and 0.13 eV deeper than measured; it binds localised holes less deeply than our study in r²SCAN, by up to 2 eV in the widest gaps."}, "notes": ["Charges from +1 to −1 were calculated, in a supercell of 54 atoms whose images lie 13.2 Å apart. There, at one mean-value k-point, away from Γ, VASP relaxed ten defect structures with PBEsol, and then, with r²SCAN+rVV10, the best at each charge that the defect held. A relaxation stops, often at its first step in the second functional, once it is predicted to gain under 4 meV more in the first or 8 meV in the second, and that gain is counted. One that runs out of steps may have up to 50 meV left. The size correction (after Kumagai and Oba) uses a static permittivity of 10.2.", "Only the nearest neighbours are listed, so longer bonds may be left out.", "The remaining notes are on the crystal's structure and ground state.", "The gap in r²SCAN+rVV10 is typically 20 to 30% too narrow, by our tests."], "caution": "Some of these results are doubtful; see the notes after them.", "structure": {"cell": {"a": 6.243}, "sites": [["Sr", "4a", 0, 0, 0], ["Se", "4b", 0.5, 0.5, 0.5]], "relaxed_in": "r²SCAN+rVV10", "starting_structure": "a measured one from the Crystallography Open Database"}, "values": {"host_band_gap_eV": 3.06, "stable_charges": [0, -1], "further_charges_may_be_stable": true, "transition_levels": [{"charges": "0/-1", "above_valence_band_eV": null, "below_conduction_band_eV": null}]}, "ground_state": {"method": "r²SCAN+rVV10", "program": "our DFT code", "energy_above_hull_meV_per_atom": 0, "magnetic_order": "none"}, "notes_on_the_results": {"notes": ["VASP then ran HSE06 on two of the defect's structures and on the perfect cell, with the atoms held. Those are the states that were stable in r²SCAN or might become so, and the hybrid hasn't tested any other charge. The valence-band top is the perfect cell's highest level, moved by r²SCAN's step from its k-point to the true top, and the gap of 3.1 eV is HSE06's by our DFT code.", "As the Fermi level rises through the gap, the defect's charge goes from 0 to −1. (0/−1) isn't settled: at a charge of 0, the study in r²SCAN, with self-interaction taken out, traps its hole, and the hybrid binds it less than that study does, and by under 0.6 eV if at all, on a structure from that study. It isn't known whether the defect can turn positive.", "Counting from the valence-band top, the study from r²SCAN+rVV10's energies, in the same gap, has (0/−1) at 0.39 eV. That study's energy at a charge of 0 isn't plain r²SCAN's, whose self-interaction tends to spread a carrier. The trapped hole's energy is taken from its orbital, as calculated in the same structure without that carrier.", "At a charge of −1, it has 6 Se at 3.16 Å, where Sr had 6 Se at 3.12 Å.", "With self-interaction taken out, the study in r²SCAN traps a hole 0.39 eV from the valence-band top, at a charge of 0. Methods can differ by half an eV or more on such a carrier, even on one structure.", "These further numbers aren't settled. A state at a charge of 0 isn't counted, since a carrier is bound less than in r²SCAN with its self-interaction taken out. If it is counted, then by HSE06's own states, at 0 and −1, (0/−1) lies 0.03 eV above the valence-band top. The energy of so spread a hole depends on the cell. At its one k-point, the perfect crystal's highest filled level lies 0.15 eV below the valence-band top, and the hole gains up to 0.08 eV by exchange with itself.", "No starting structure put a second hole into the first one's distortion, so a state with two may lie lower than any here, which would deepen its level or add one.", "HSE06 often makes so wide a gap too narrow, by a few tenths of an eV or, in the widest, by over 2 eV, so levels may lie further from one edge or both than is given, and one just inside the true gap may be missed."]}, "run_times": {"this_property": ["Our DFT code, r²SCAN single point, 2 runs (2 atoms): 4 s (5×5×5 k-mesh) and 5 s (9×9×9 k-mesh) on 4 vCPUs (AMD EPYC).", "Our DFT code, r²SCAN single point with band energies, 2 runs (2 atoms, 5×5×5 k-mesh): 3 s (bands at 6 k-points) and 5 s (bands at 46 k-points) on 4 vCPUs (AMD EPYC).", "Our DFT code, HSE06 single point with band energies (2 atoms, 5×5×5 k-mesh, bands at 1 k-point): 9 s on 16 vCPUs (Intel Xeon).", "Our DFT code, r²SCAN single point with band energies (2 atoms, 7×7×7 k-mesh, bands at 4 k-points): 6 s on 4 vCPUs (Intel Xeon).", "Our DFT code, r²SCAN DFPT Γ-point phonons, permittivity and Born charges with their ground state (2 atoms, 5×5×5 k-mesh, further k-points of its own for the field's response): 25 s on 4 vCPUs (Intel Xeon).", "pydefect, finite-size charge corrections, 13 runs: 2 to 4 s each on 4 vCPUs (AMD EPYC), summing to 31 s.", "Its runs, timed or not, include those on the perfect crystal, and the semilocal search for the defect's structures."]}}